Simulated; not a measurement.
{"formula": "Lu3Ga5O12", "space_group": "Ia-3d", "property": "point defect", "of": {"defect": "Si on Ga's site", "site": ["Ga", "24d", 0.375, 0, 0.25]}, "method": {"name": "r²SCAN supercell at one k-point, searched from several starting structures in PBEsol, corrected for its size, and set against HSE06's band edges", "program": "VASP 6.6.1, with our DFT code for the band edges and the permittivity, and pydefect 0.10.1 for the correction"}, "notes": ["Charges from +1 to −1 were calculated, in a supercell of 80 atoms whose images lie 10.5 Å apart. There, at one mean-value k-point, away from Γ, VASP relaxed twelve defect structures with PBEsol, and then, with r²SCAN, the best at each charge that the defect held. A relaxation stops, often at its first step in the second functional, once it is predicted to gain under 4 meV more in the first or 8 meV in the second, and that gain is counted. One that runs out of steps may have up to 50 meV left. The size correction (after Kumagai and Oba) uses a static permittivity of 13.2. Of two sites it is on the one that is lowest at a charge of +1, by 0.80 eV in PBEsol. Its other charges were started only there, and on another site its levels may differ.", "The remaining notes are on the crystal's structure and ground state.", "The gap in r²SCAN is typically 20 to 30% too narrow, by our tests."], "caution": "Some of these results are doubtful; see the notes after them.", "values": {"host_band_gap_eV": 5.2, "stable_charges": [1, 0], "transition_levels": [{"charges": "+1/0", "above_valence_band_eV": 5.18, "below_conduction_band_eV": 0.02, "kind": "shallow donor"}], "formation_energy_with_fermi_level_at_valence_band_top_eV": {"+1": -3.8, "0": 1.38}, "formation_energy_with_fermi_level_in_mid_gap_eV": -1.2, "growth_for_these_energies": {"favours_the_defect": "most", "chemical_potentials_from_elements_at_0_K_eV": {"Si": -2.39, "Ga": -0.05}, "in_equilibrium_with": ["solid GaO from our own calculations", "solid Lu₂SiO₅ from the Materials Project", "solid Lu₂Si₂O₇ from the Materials Project"]}}, "structure": {"cell": {"a": 12.172}, "sites": [["Lu", "24c", 0.125, 0, 0.25], ["Ga", "16a", 0, 0, 0], ["Ga", "24d", 0.375, 0, 0.25], ["O", "96h", 0.0266, 0.0569, 0.6505]], "relaxed_in": "r²SCAN", "starting_structure": "a calculated one from the Materials Project"}, "ground_state": {"method": "r²SCAN", "program": "our DFT code", "energy_above_hull_meV_per_atom": 0, "magnetic_order": "none"}, "notes_on_the_results": {"notes": ["Aligned by the mean electrostatic potential, HSE06's valence-band top lies 0.84 eV below r²SCAN's, and its conduction-band bottom 0.33 eV above r²SCAN's, whose gap is 4.04 eV with the supercell's settings. Unless it is said below, a deep level stays put while those edges move, so its depth changes by that edge's shift.", "The level (+1/0) is shallow: no deeper state of its electron was found by a search that began in PBEsol, and a hydrogen-like model with a calculated band mass of 0.32 free-electron masses binds it by roughly 0.025 eV.", "At a charge of +1, it has 4 O at 1.64 Å, where Ga had 4 O at 1.84 Å.", "With the Fermi level at the valence-band top, the formation energy is 8.15 eV at a charge of −1. By these runs that charge is never stable, and in a larger cell the defect may not keep it.", "O₂ is taken as no richer than at 1000 K and 1 bar, and all else is at 0 K. With the Fermi level less than 3.80 eV above the valence-band top its energy is below zero, so it would form until it had pushed the Fermi level back.", "Only the nearest neighbours are listed, so longer bonds may be left out. HSE06 often makes so wide a gap too narrow, by a few tenths of an eV or, in the widest, by over 2 eV, so levels may lie further from one edge or both than is given, and one just inside the true gap may be missed. The edges' error also passes into the formation energies of charged states, and of those with a shallow or localised carrier."], "on_the_method": {"known_error": "Twenty donors' levels were 0.15 eV from measured ones on average, but the seven deeper than 0.1 eV were 0.4 off and the worst 1.4; formation energies were 0.5 eV off for Schottky and Frenkel pairs, nearly all in halides, and a like calculation of neutral oxygen vacancies was 0.8 eV off."}}, "run_times": {"this_property": ["Our DFT code, r²SCAN single point (80 atoms, 3×3×3 k-mesh): 17 s on 16 vCPUs (AMD EPYC).", "Our DFT code, HSE06 single point (80 atoms, 2×2×2 k-mesh): 3.9 min on 32 vCPUs (AMD EPYC).", "Our DFT code, r²SCAN single point with band energies (80 atoms, 3×3×3 k-mesh, bands at 4 k-points): 20 s on 16 vCPUs (AMD EPYC).", "Our DFT code, r²SCAN DFPT Γ-point phonons, permittivity and Born charges with their ground state (80 atoms, 3×3×3 k-mesh, further k-points of its own for the field's response): 8.7 min on 16 vCPUs (AMD EPYC).", "pydefect, finite-size charge corrections, 12 runs: 2 to 3 s each on 4 vCPUs, summing to 26 s.", "Its runs, timed or not, include those on the perfect crystal, and any on an element, but not those behind its hull of competing phases."]}}